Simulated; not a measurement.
{"formula": "Li4PoO4", "space_group": "Cmcm", "property": "refractive index and optical absorption", "method": {"name": "r²SCAN by independent particles, moved to HSE06's gap, without excitons, local fields, phonons or spin–orbit coupling", "program": "dft", "known_error": "In our tests on 54 crystals with direct gaps over 1.2 eV, it missed the refractive index measured below the gap by 3% on average, while Abbe numbers were about a quarter too high, and absorption near the edge was often only half the measured."}, "notes": ["If p, d or f levels of Po form a band edge, spin–orbit coupling mixes them, which can brighten a weak or forbidden transition, though not one that parity forbids, and can shrink the spread between polarisations.", "The onsets share the error of HSE06's gap. We have no test against measurement on compounds of Po or At, and in our tests on 56 of Tl, Pb or Bi, HSE06 without spin–orbit coupling missed the measured gap by 0.5 eV on average, and was usually too wide.", "Coordinates of k are in the reciprocal axes of the conventional cell.", "The remaining notes are on the crystal's structure and ground state.", "Nearly all the compounds of Po from which the hull is built are copies of like elements' compounds, so a missing competing phase is likelier than usual.", "Without spin–orbit coupling, the gap in r²SCAN of a compound of Pb, Bi or Po can be far wider than the real one, as it is in PbTe and Bi₂Te₃.", "With spin–orbit coupling a gap in r²SCAN is usually too narrow, so it needn't be nearer the real one than the gap without."], "caution": "Some of these results are doubtful; see the notes after them.", "structure": {"cell": {"a": 8.881, "b": 7.205, "c": 6.308}, "sites": [["Li", "8e", 0.1471, 0, 0], ["Li", "8g", 0.1536, 0.2612, 0.25], ["Po", "4c", 0, 0.618, 0.25], ["O", "8f", 0, 0.2112, 0.008], ["O", "8g", 0.2364, 0.5315, 0.25]], "relaxed_in": "r²SCAN", "starting_structure": "a guess, made by putting other elements into another crystal's structure, with its cell estimated from like compounds, by learned potentials and a fit to DFT's volumes"}, "values": {"refractive_index_at_long_wavelengths": 2.02, "electronic_permittivity": 4.07, "refractive_index_at_589_nm": 2.1, "refractive_index_at_589_nm_by_polarisation": {"along a": 2.16, "along b": 2.02, "along c": 2.13}, "birefringence_at_long_wavelengths": 0.124, "birefringence_at_589_nm": 0.136, "abbe_number": 15, "onset_of_direct_absorption_at_1_per_μm_eV": 3.15, "onset_above_band_gap_eV": 0.07, "onset_of_direct_absorption_at_10_per_μm_eV": 3.47, "direct_absorption_at_589_nm_per_μm": 0, "efficiency_of_an_ideal_solar_cell_0.5_μm_thick_by_direct_absorption_percent": 3.0}, "ground_state": {"method": "r²SCAN", "program": "dft", "energy_above_hull_meV_per_atom": 23, "magnetic_order": "none"}, "notes_on_the_results": {"notes": ["Every transition is moved up by 0.64 eV, which makes the least direct gap 3.13 eV, as in HSE06. The band gap in HSE06 is 3.08 eV, and without phonons nothing is absorbed between the two.", "The transition across r²SCAN's least direct gap, at a point near k = (0, 0, 0.13), is weak: its Kane energy 2|p|²/m is 0.44 eV, as a mean over polarisations (0.00 along a, 0.00 along b and 1.3 along c). The first transition at that point whose mean Kane energy is 1 eV or more lies 2.37 eV higher.", "Some polarisation reaches 1 per μm at 3.13 eV, and at 3.41 eV all of them do, a spread of 0.28 eV. By axis, it is first reached at 3.41 eV along a, 3.39 eV along b and 3.13 eV along c.", "Up to 10 eV, the mean ε₂, smoothed by 0.1 eV, has peaks of 1.7 at 4.3 eV, 7.0 at 6.2 eV and 5.0 at 7.5 eV.", "Sunlight (AM1.5G) offers 1.4 mA/cm² above the band gap of 3.08 eV, of which a film 500 nm thick on a mirror, with no reflection at its front, absorbs 1.2. With only the radiative loss of a perfect absorber with that gap, a film's efficiency would be 3.0%.", "Spin–orbit coupling, which is left out, narrows the least direct gap by 0.29 eV, and may move the onsets by as much."]}, "run_times": {"this_property": ["HSE06 single point with band energies (18 atoms, 48 k-points, bands at 7 k-points): 36 s on 16 vCPUs (Intel Xeon).", "r²SCAN single point with independent-particle optics, 2 runs (18 atoms, 96 k-points): 11 s (1 k-point for the optics, 25 empty bands) and 3.3 min (48 empty bands, k·p interpolation between the k-points) on 4 vCPUs (AMD EPYC).", "Together these used 23 vCPU-minutes."]}}